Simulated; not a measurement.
{"formula": "Ca3Fe2W2O12", "space_group": "Pm", "property": "refractive index and optical absorption", "method": {"name": "r²SCAN+U by independent particles, moved to HSE06's gap, without excitons, local fields, phonons or spin–orbit coupling", "program": "dft", "known_error": "We have no test on magnets, and in our tests on 54 other crystals with direct gaps over 1.2 eV, it missed the refractive index measured below the gap by 3% on average."}, "notes": ["In a magnet one shift for all transitions is crude, and those within an ion's own shell, which colour many such crystals, are missing. If p, d or f levels of W form a band edge, spin–orbit coupling mixes them, which can brighten a weak or forbidden transition, though not one that parity forbids, and can shrink the spread between polarisations.", "The onsets share the error of HSE06's gap. In our tests on 44 magnetic insulators of 3d metals, HSE06 missed the measured gap, mostly an edge of absorption, by 0.7 eV on average, and was usually too wide.", "The remaining notes are on the crystal's structure and ground state.", "In our tests on oxides, the gap in r²SCAN with a U missed measured ones by 0.5 eV on average, and was about as often too wide as too narrow.", "r²SCAN+U can choose the wrong magnetic order, or give one to a crystal that really has none."], "caution": "The crystal's structure or ground state is in some doubt; see the notes after the results.", "structure": {"cell": {"a": 5.443, "b": 5.454, "c": 7.653, "beta": 90.16}, "sites": [["Ca", "1a", 0, 0, 0], ["Ca", "1a", 0.0213, 0, 0.4993], ["Ca", "1b", 0.5023, 0.5, 0.5037], ["Fe", "1a", 0.512, 0, 0.2527], ["Fe", "1b", 0.0151, 0.5, 0.7502], ["W", "1a", 0.5166, 0, 0.7613], ["W", "1b", 0.0151, 0.5, 0.2412], ["O", "1a", 0.4263, 0, 0.9959], ["O", "1a", 0.5966, 0, 0.5086], ["O", "1b", 0.0936, 0.5, 0.0087], ["O", "1b", 0.9277, 0.5, 0.4971], ["O", "2c", 0.2618, 0.2554, 0.3051], ["O", "2c", 0.2706, 0.242, 0.7018], ["O", "2c", 0.7675, 0.2366, 0.7911], ["O", "2c", 0.7886, 0.2424, 0.2167]], "relaxed_in": "r²SCAN+U (U = 2.5 eV on Fe and 3 eV on W)", "starting_structure": "a calculated one from the Alexandria database"}, "values": {"refractive_index_at_long_wavelengths": 2.21, "electronic_permittivity": 4.89, "refractive_index_at_589_nm": 2.31, "refractive_index_at_589_nm_by_polarisation": {"at 43° from a": 2.31, "along b": 2.32, "at 43° from c": 2.32}, "birefringence_at_long_wavelengths": 0.01, "birefringence_at_589_nm": 0.014, "abbe_number": 15, "onset_of_direct_absorption_at_1_per_μm_eV": 3.44, "onset_above_band_gap_eV": 0.07, "onset_of_direct_absorption_at_10_per_μm_eV": 3.76, "direct_absorption_at_589_nm_per_μm": 0, "efficiency_of_an_ideal_solar_cell_0.5_μm_thick_by_direct_absorption_percent": 1.5}, "ground_state": {"method": "r²SCAN+U", "program": "dft", "energy_above_hull_meV_per_atom": 70, "magnetic_order": "antiferromagnetic"}, "notes_on_the_results": {"notes": ["Every transition is moved up by 0.86 eV, which makes the least direct gap 3.42 eV, as in HSE06. The band gap in HSE06 is 3.37 eV, and without phonons nothing is absorbed between the two.", "The transition across r²SCAN+U's least direct gap is weak: its Kane energy 2|p|²/m is 0.05 eV, as a mean over polarisations. That is summed over the 2 transitions within about 0.03 eV of the lowest. The first transition at that point whose mean Kane energy is 1 eV or more lies 1.77 eV higher.", "Some polarisation reaches 1 per μm at 3.42 eV, and at 3.56 eV all of them do, a spread of 0.14 eV. The first polarisation lies along b and the last at 22° from c, 90° apart.", "Up to 10 eV, the mean ε₂, smoothed by 0.1 eV, has peaks of 5.9 at 4.8 eV and 6.6 at 5.9 eV.", "The remaining notes are on the crystal's structure and ground state.", "Learned potentials relaxed some other structures of this formula and put them higher, and DFT didn't calculate them, so one may still be lower."]}, "run_times": {"this_property": ["HSE06 single point with band energies (38 atoms, 16 k-points, bands at 4 k-points, spin-polarised): 2.1 min on 16 vCPUs (AMD EPYC).", "r²SCAN+U single point with independent-particle optics (38 atoms, 96 k-points, 24-point k-mesh for the optics, 335 bands, k·p interpolation between the k-points, spin-polarised): 3.1 min on 16 vCPUs (AMD EPYC).", "r²SCAN+U single point with independent-particle optics (38 atoms, 96 k-points, 1 k-point for the optics, 127 empty bands, spin-polarised): 1.7 min on 16 vCPUs (AMD EPYC).", "Together these used 1.8 vCPU-hours."]}}